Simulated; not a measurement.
{"formula": "C7H7N5O3", "space_group": "P-1", "property": "orbital make-up of the electronic states", "method": {"name": "r²SCAN+rVV10, with Löwdin's projections of the states", "program": "our DFT code", "known_error": "In our tests on 61 crystals, our DFT code and VASP agreed within 0.05 eV on a centre and 1 point on a share nine times in ten, but another choice of orbitals often changes a share by 10 to 60% of itself, and typically moves a centre by 0.1 eV, or by 0.3 for an early metal's d and 0.7 for a metal's p."}, "notes": ["Our DFT code projects the states on free atoms' orbitals, made orthogonal by Löwdin's method, and our own script averages over energy, so counts and shares are approximate.", "A shell's centre is the mean energy of the middle 80% of its filled states, over all its element's atoms, and its marks are the means around their 10% and 90% points. Its count includes its share of the bonds, so a formally empty shell has one too.", "Energies are from the valence-band top, and states are counted down to −12 eV. A shell may have gaps between its marks, so its centre is a mean and needn't be a level. Weight in a distant band can pull a mark far out, and the centre too.", "The shares of the highest filled and the lowest empty state are means over any states that are degenerate with them. Those within 0.3 eV can differ, since a flatter band nearby can outweigh that state.", "The rest of the states lies in shells that aren't named, such as most elements' outer s, or in no orbital, as between the atoms.", "The remaining notes are on the crystal's structure and ground state.", "In a crystal of molecules, the gap in r²SCAN+rVV10 was typically 35 to 45% narrower than by G₀W₀ in our tests."], "caution": "Some of these results are doubtful; see the notes after them.", "structure": {"cell": {"a": 6.7, "b": 7.584, "c": 7.89, "alpha": 93.72, "beta": 104.95, "gamma": 108.59}, "sites": [["C", "2i", 0.1497, 0.504, 0.2239], ["C", "2i", 0.1921, 0.3227, 0.1694], ["C", "2i", 0.2188, 0.0589, 0.3488], ["C", "2i", 0.2447, 0.3761, 0.475], ["C", "2i", 0.2639, 0.0327, 0.5309], ["C", "2i", 0.2949, 0.1779, 0.6625], ["C", "2i", 0.3147, 0.927, 0.7771], ["H", "2i", 0.0524, 0.226, 0.064], ["H", "2i", 0.1172, 0.4413, 0.7732], ["H", "2i", 0.2407, 0.6236, 0.1717], ["H", "2i", 0.2462, 0.6562, 0.4958], ["H", "2i", 0.3276, 0.8361, 0.8756], ["H", "2i", 0.3517, 0.1818, 0.94], ["H", "2i", 0.5072, 0.4556, 0.1958], ["O", "2i", 0.0783, 0.533, 0.8384], ["O", "2i", 0.1837, 0.947, 0.2159], ["O", "2i", 0.3793, 0.3545, 0.1122], ["N", "2i", 0.2165, 0.2433, 0.3357], ["N", "2i", 0.2295, 0.5337, 0.4161], ["N", "2i", 0.2755, 0.8758, 0.6061], ["N", "2i", 0.2848, 0.3516, 0.6435], ["N", "2i", 0.3288, 0.1089, 0.818]], "relaxed_in": "r²SCAN+rVV10", "starting_structure": "a measured one from the Crystallography Open Database"}, "values": {"filled_shells": {"C 2p": {"electrons_per_atom": 2.2, "centre_eV": -6.49, "lower_mark_eV": -10.5, "upper_mark_eV": -1.8}, "H 1s": {"electrons_per_atom": 0.5, "centre_eV": -7.41, "lower_mark_eV": -11.2, "upper_mark_eV": -3.2}, "O 2p": {"electrons_per_atom": 4.7, "centre_eV": -4.21, "lower_mark_eV": -8.8, "upper_mark_eV": -1.5}, "N 2p": {"electrons_per_atom": 3.6, "centre_eV": -5.37, "lower_mark_eV": -10.5, "upper_mark_eV": -1.6}}, "shares_within_0.3_eV_of_the_valence_band_top_percent": {"C 2p": 56, "N 2p": 33, "O 2p": 10, "the rest": 1}, "shares_within_0.3_eV_of_the_conduction_band_bottom_percent": {"C 2p": 57, "N 2p": 20, "O 2p": 16, "H 1s": 1, "the rest": 6}, "shares_of_the_highest_filled_state_percent": {"C 2p": 59, "N 2p": 27, "O 2p": 12, "the rest": 1}, "shares_of_the_lowest_empty_state_percent": {"C 2p": 56, "N 2p": 18, "O 2p": 17, "H 1s": 2, "the rest": 6}}, "ground_state": {"method": "r²SCAN+rVV10", "program": "our DFT code", "energy_above_hull_meV_per_atom": 154, "magnetic_order": "none"}, "notes_on_the_results": {"notes": ["What a shell has below the lowest energy that is counted, as in the 2s bands of N, O and F, is left out, so its count can be short. That limit may run through a band here, so the marks and centres of C 2p, H 1s and N 2p may depend on it.", "The remaining notes are on the crystal's structure and ground state.", "Its volume ends 6% smaller than in the measured structure from which it began. The calculation leaves out thermal and zero-point expansion."]}, "run_times": {"this_property": ["Our DFT code, r²SCAN+rVV10 single point with density of states (44 atoms, 4×4×4 k-mesh, 576-point k-mesh for the density of states): 86 s on 16 vCPUs (AMD EPYC)."]}}